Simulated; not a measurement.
{"formula": "Sr2Pt(OH)8", "space_group": "P2_1/c", "property": "point defect", "of": {"defect": "La on Sr's site"}, "method": {"name": "r²SCAN supercell at one k-point, searched from several starting structures in PBEsol, corrected for its size, and set against HSE06's band edges", "program": "VASP 6.6.1, with our DFT code for the band edges and the permittivity, and pydefect 0.10.1 for the correction"}, "notes": ["Charges from +1 to −1 were calculated, in a supercell of 114 atoms whose images lie 10.0 Å apart. There, at one mean-value k-point, away from Γ, VASP relaxed ten defect structures with PBEsol, and then, with r²SCAN, the best at each charge that the defect held. A relaxation stops, often at its first step in the second functional, once it is predicted to gain under 4 meV more in the first or 8 meV in the second, and that gain is counted. One that runs out of steps may have up to 50 meV left. The size correction (after Kumagai and Oba) uses a static permittivity of 6.8 to 9.0 by axis.", "The band edges are HSE06's, by our DFT code, 4.6 eV apart. Aligned by the mean electrostatic potential, HSE06's valence-band top lies 1.00 eV below r²SCAN's, and its conduction-band bottom 0.54 eV above r²SCAN's, whose gap is 3.03 eV with the supercell's settings. These values leave out spin–orbit coupling, which narrows the ground state's gap by 0.02 eV. Unless it is said below, a deep level stays put while those edges move, so its depth changes by that edge's shift.", "Only the nearest neighbours are listed, so longer bonds may be left out.", "The remaining notes are on the crystal's structure and ground state.", "In our tests on compounds of Rh, Ir, Pd, Pt or Au with oxygen or a halogen, the gap in r²SCAN was typically 30 to 50% narrower than HSE06's, which may itself be too wide."], "caution": "Some of these results are doubtful; see the notes after them.", "structure": {"cell": {"a": 5.973, "b": 11.013, "c": 5.987, "beta": 113.07}, "sites": [["Sr", "4e", 0.2726, 0.1277, 0.6049], ["Pt", "2a", 0, 0, 0], ["O", "4e", 0.0173, 0.1691, 0.8747], ["O", "4e", 0.118, 0.5616, 0.2478], ["O", "4e", 0.3471, 0.0263, 0.2354], ["O", "4e", 0.4423, 0.7298, 0.4725], ["H", "4e", 0.1471, 0.6924, 0.734], ["H", "4e", 0.2398, 0.6253, 0.3354], ["H", "4e", 0.3643, 0.7396, 0.0751], ["H", "4e", 0.4106, 0.0872, 0.1586]], "relaxed_in": "r²SCAN", "starting_structure": "a calculated one from the Materials Project"}, "values": {"stable_charges": null, "transition_levels": null, "formation_energy_with_fermi_level_at_valence_band_top_eV": null, "formation_energy_with_fermi_level_in_mid_gap_eV": null}, "ground_state": {"method": "r²SCAN", "program": "our DFT code", "energy_above_hull_meV_per_atom": 0, "magnetic_order": "none"}, "notes_on_the_results": {"notes": ["The defect's levels aren't settled, since at a charge of 0 and −1 a run didn't finish or didn't settle.", "The study goes on without counting those runs of the defect, so none of the numbers below is settled. That leaves no calculated state at a charge of −1, though one there may be stable. It may lie far lower, so any formation energy below may be far too high, and any charge beyond those that were calculated is a guess. As the Fermi level rises through the gap, the defect's charge goes from +1 to 0. (+1/0) lies 2.55 eV above the valence-band top and 2.02 eV below the conduction-band bottom: its electron traps itself on a single Pt (one with 6 O neighbours). That comes from the closed shell's own orbital, counted from the band edge, which avoids the self-interaction that spreads such a carrier. This level moves with that edge, so HSE06's shift is no part of its depth.", "At a charge of +1, it has 8 O at 2.42 to 2.68 Å and 3 H at 2.76 to 3.03 Å, where Sr had 8 O at 2.49 to 2.75 Å and 3 H at 2.69 to 3.04 Å. At a charge of 0 the defect has the trapped electron. 56% of its orbital is on one Pt, with 32% in all on two O nearby. The Pt's 6 bonds to O, of 2.03 Å, lengthen by between 0.02 and 0.30 Å.", "Formation energy, not settled: 0.60 eV with the Fermi level in mid-gap (−1.68 eV at the valence-band top and 0.87 eV at the conduction-band bottom), under the conditions of growth that favour the defect most, with chemical potentials, counted from the elements at 0 K, of −8.13 eV for La and −5.80 eV for Sr, in equilibrium with elemental Pt, solid SrPt(OH)₆ (structure by analogy) and solid La(OH)₃ from the Materials Project. Where the energy is below zero, the defect would form until it had moved the Fermi level.", "At a charge of 0 the defect can capture a hole from the valence-band top, which frees 2.55 eV. Its luminescence isn't settled, since its levels aren't, so these numbers are only for information. The atoms then move, by 2.7 amu^½ Å in mass-weighted distance, and give 1.48 eV to phonons, so the emission peaks at 1.07 eV. Of that relaxation, 0.33 eV is the correction for the cell's size, mostly for the ions' polarisation beyond it. The motion and its forces are only those within the cell. By the forces that set off that motion, the phonons' mean energy is 66 meV, and so the Huang–Rhys factor is 22. That makes the band 0.74 eV wide at half its height in the cold, and 0.80 eV at 300 K. The two states' parabolas cross 0.20 eV up, which is the classical barrier to capture without light. Any error in HSE06's gap passes into these energies.", "At a charge of 0 and −1 at least one starting structure didn't settle, or rearranged the whole cell, and is left out. Where La has a partly filled d or f shell, its levels are less sure, since r²SCAN misplaces such a shell."], "on_the_method": {"known_error": "Twenty donors' levels were 0.15 eV from measured ones on average, but the seven deeper than 0.1 eV were 0.4 off and the worst 1.4; formation energies were 0.5 eV off for Schottky and Frenkel pairs, nearly all in halides, and a like calculation of neutral oxygen vacancies was 0.8 eV off."}}, "run_times": {"this_property": ["Our DFT code, r²SCAN single point (38 atoms, 24 k-points): 15 s on 4 vCPUs (Intel Xeon).", "Our DFT code, HSE06 single point with band energies (38 atoms, 18 k-points, bands at 4 k-points): 2.6 min on 16 vCPUs (Intel Xeon).", "Our DFT code, r²SCAN single point with band energies (38 atoms, 60 k-points, bands at 4 k-points): 21 s on 16 vCPUs (Intel Xeon).", "Our DFT code, r²SCAN DFPT Γ-point phonons, permittivity and Born charges with their ground state (38 atoms, 24 k-points, further k-points of its own for the field's response): 82 s on 16 vCPUs (Intel Xeon).", "pydefect, finite-size charge corrections, 10 runs: 2 to 3 s each on 4 vCPUs (Intel Xeon), summing to 23 s.", "Its runs, timed or not, include those on the perfect crystal, and any on an element, but not those behind its hull of competing phases."]}}